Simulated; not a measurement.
{"material": "amorphous SiO₂/largely crystalline HfO₂ with an oxide layer of 75% B and 25% Ga", "family": "dipole layers between amorphous silica and largely crystalline hafnia", "design": {"dopant": "B", "codopant": "Ga", "share": 25}, "added_cations_1e14_per_cm2": {"B": 5.44, "Ga": 1.81}, "method": "Learned potentials made this structure. NEP89 quenched the two films, and PET-MAD relaxed them, and then, with every mass set to 25 u, melted the middle of the stack at 5000 K, held it at 3200 K for 4.5 ps, cooled it to 1400 K in 9 ps and then to 100 K, and relaxed it. r²SCAN at 500 eV (PAW, Γ point, dipole correction) then relaxed it for up to 12 steps, towards 0.12 eV/Å. Atoms tagged 0 stayed where the potentials put them, and those tagged 2 moved as one body. The undoped stacks' and crystalline oxides' values were calculated beforehand in the DFT code, with the same PAW files. A threshold shift is the vacuum step of a blank, which is the same stack with a layer of HfO₂, less this stack's.", "check_against_measurements": "This method missed its check: for six elements, differences between mean shifts were 0.32 V off, where 0.25 was allowed and predicting no change gives 0.44. That supports a large change's direction, and not its size. The other quantities are unchecked. No measured shift was compared for B. No measured shift was compared for Ga.", "limits": "There is no silicon channel, gate metal or fixed charge, and the layer was put at the interface by hand. The potentials have no explicit long-range electrostatics. PET-MAD's energies favour large dipoles more than r²SCAN's do, so it probably exaggerates differences between layers. The slab's free faces can set its gap. The melt's height is fixed by an assumed volume for each oxide, which the added thickness mostly repeats.", "note": "This is one small glass. Its step scatters from glass to glass by 0.6 to 1.2 V, depending on the layer, so only the mean of many is a prediction. A state's shares are as the DFT code divides it among the atoms, and another division would give other shares.", "zero_of_the_shifts": "The blank only adds HfO₂ to HfO₂, which should shift nothing, yet its vacuum step lies 0.26 ± 0.05 V from that of the stack with no layer, for an unknown cause. So the zero of these shifts is unsure by about that much, and those from the blank were mostly more negative than the measured ones.", "threshold_shift_of_all_cells_V": {"mean": 0.026, "standard_error": 0.08, "cells": 128, "mean_from_the_stack_with_no_layer": 0.29}, "r2SCAN": {"vacuum_step_hafnia_less_silica_eV": -2.57, "slab_gap_eV": 3.968, "highest_filled_state_shares": {"O": 0.96, "Si": 0.03, "Hf": 0.0, "B": 0.0, "Ga": 0.01}, "lowest_empty_state_shares": {"O": 0.39, "Si": 0.0, "Hf": 0.6, "B": 0.0, "Ga": 0.0}, "threshold_shift_V": 0.952, "largest_force_left_eV_per_angstrom": 0.083, "dopants": {"B": {"effective_coordination_number": 2.98, "oxygen_bond_angstrom": 1.373, "share_of_its_oxygens_on_Si": 0.19, "share_of_its_oxygens_on_Hf": 0.69}, "Ga": {"effective_coordination_number": 3.54, "oxygen_bond_angstrom": 1.818, "share_of_its_oxygens_on_Si": 0.57, "share_of_its_oxygens_on_Hf": 0.57}}, "Si_O_Si_bridges": 44, "oxygens_on_one_Si": 8, "O_O_bonds": 0}, "structure_from_the_learned_potentials": {"cell_angstrom": [10.5, 10.5, 29.0], "elements": "O O O O Si O Si O O O O O Si O O Si Si Si O Si Si O O O Si O Si O O Si O O O Si O O O O O Si Si O O Si O O O O O Si Si O O O O O O Si Si O Si O O O Si Si O O Si O O Si O O Hf Hf O O O O O O O O O Hf Hf O Hf O Hf Hf Hf Hf O O Hf O Hf O O O O O O O O Hf Hf O Hf Hf Hf O O O Hf O O O O O O Hf O Hf O O O O O O Hf Hf O O O Hf O O O O Hf Hf O O B B O B B O O B Ga O Ga O O O B O O O", "tags": "10110000110111101011100100001110110111110001000101110100000011100101001011211212112221121211122221221211121222221122222121121111121221211112221211111111111111111111", "positions_angstrom": [[4.229, 8.785, 9.744], [8.443, 6.073, 8.034], [6.573, 6.299, 12.586], [5.138, 9.884, 11.973], [9.724, 2.888, 8.516], [2.887, 0.908, 8.22], [4.263, 3.494, 7.188], [10.034, 6.24, 6.024], [0.701, 9.195, 10.374], [0.016, 2.836, 11.736], [4.219, 4.968, 6.521], [10.208, 6.496, 10.306], [3.434, 1.827, 9.47], [4.63, 6.414, 10.923], [1.112, 6.29, 12.507], [7.697, 0.242, 6.045], [1.606, 3.205, 11.604], [8.454, 5.959, 6.401], [9.887, 0.294, 11.837], [1.186, 6.083, 10.906], [4.956, 6.296, 12.529], [3.634, 6.554, 8.383], [2.22, 6.694, 6.218], [1.721, 9.783, 12.693], [1.938, 1.7, 7.134], [7.77, 4.581, 5.811], [6.352, 8.117, 6.305], [4.83, 7.526, 6.161], [8.015, 5.212, 10.692], [5.132, 9.972, 10.393], [7.378, 3.895, 13.101], [3.028, 2.708, 6.432], [8.902, 8.784, 9.177], [9.08, 5.613, 9.512], [8.655, 2.882, 7.328], [9.229, 1.875, 9.702], [4.535, 7.707, 13.268], [8.392, 4.968, 16.557], [2.376, 2.103, 10.66], [9.407, 1.74, 11.319], [7.491, 9.409, 8.688], [9.236, 10.458, 5.602], [0.541, 7.594, 8.119], [0.334, 9.51, 11.933], [6.641, 9.567, 5.573], [3.904, 3.24, 8.78], [10.012, 4.357, 9.15], [6.679, 9.839, 9.98], [6.643, 8.289, 7.888], [3.742, 7.234, 9.85], [7.783, 5.28, 12.338], [4.237, 10.083, 14.364], [7.672, 0.173, 7.679], [10.031, 8.351, 12.767], [0.144, 10.117, 7.886], [0.609, 8.67, 5.718], [5.844, 3.1, 7.017], [0.024, 8.908, 8.967], [0.727, 7.261, 6.519], [7.322, 1.73, 5.493], [10.338, 6.85, 13.325], [2.147, 3.282, 13.09], [2.231, 7.158, 10.372], [1.306, 0.767, 5.962], [0.179, 10.134, 6.256], [5.198, 9.183, 13.393], [0.671, 2.4, 7.934], [9.071, 5.891, 13.109], [3.73, 6.478, 6.785], [7.495, 7.1, 5.759], [4.669, 0.962, 10.014], [7.357, 3.101, 6.4], [8.038, 7.589, 18.785], [2.365, 8.954, 19.299], [7.453, 7.233, 23.079], [0.904, 3.81, 19.324], [0.414, 6.788, 14.848], [8.6, 1.984, 23.507], [4.846, 5.582, 19.788], [8.927, 3.735, 21.694], [7.405, 5.28, 19.379], [10.329, 7.342, 17.81], [3.35, 5.48, 23.504], [0.953, 3.731, 21.501], [0.914, 8.983, 23.459], [3.912, 2.195, 17.302], [1.152, 0.118, 19.411], [8.602, 8.982, 23.507], [6.236, 3.635, 19.394], [6.201, 3.736, 21.494], [2.892, 9.048, 17.242], [6.555, 0.28, 15.45], [1.18, 7.284, 19.353], [7.453, 3.734, 23.08], [3.356, 8.987, 23.503], [6.16, 8.985, 23.448], [4.792, 8.986, 21.974], [0.286, 1.941, 19.764], [10.044, 8.984, 21.985], [3.355, 1.984, 23.503], [5.417, 9.008, 19.724], [3.672, 3.734, 21.686], [8.698, 2.654, 16.196], [2.646, 7.097, 17.782], [5.611, 0.944, 17.249], [3.676, 7.234, 21.694], [5.044, 3.879, 17.761], [4.792, 1.986, 21.973], [7.456, 0.232, 23.08], [0.911, 1.985, 23.462], [10.044, 1.985, 21.986], [2.206, 3.732, 23.084], [6.267, 0.482, 19.268], [2.185, 5.476, 19.615], [8.925, 7.237, 21.688], [6.155, 5.484, 23.451], [2.206, 7.234, 23.084], [6.202, 7.232, 21.492], [0.954, 7.236, 21.5], [10.36, 9.033, 19.823], [3.675, 0.236, 21.687], [2.507, 3.537, 18.132], [7.423, 2.176, 19.196], [2.21, 0.233, 23.085], [4.739, 8.984, 16.718], [6.227, 7.155, 19.438], [8.505, 0.29, 16.173], [2.73, 0.625, 18.115], [4.894, 1.999, 19.832], [0.908, 5.488, 23.452], [5.582, 6.945, 17.51], [8.598, 5.486, 23.503], [4.789, 5.483, 21.976], [3.586, 5.348, 18.161], [6.16, 1.986, 23.447], [7.043, 8.793, 16.732], [10.22, 5.512, 19.846], [8.973, 5.851, 18.248], [0.334, 10.123, 17.469], [8.928, 0.234, 21.694], [0.954, 0.233, 21.504], [6.203, 0.233, 21.494], [8.906, 9.114, 17.775], [10.04, 5.487, 21.979], [1.711, 4.578, 10.718], [3.598, 2.853, 15.557], [0.798, 0.303, 16.332], [1.764, 6.708, 15.214], [8.061, 10.227, 19.013], [9.082, 3.828, 16.765], [9.263, 1.438, 16.082], [10.065, 3.944, 17.769], [0.105, 1.336, 15.821], [5.823, 8.185, 16.943], [2.515, 9.502, 14.228], [4.321, 5.06, 13.278], [3.128, 4.162, 14.323], [2.419, 5.541, 15.47], [1.968, 10.394, 15.8], [7.989, 1.9, 12.071], [7.403, 2.522, 13.144], [6.622, 9.33, 14.119], [2.383, 7.978, 15.374], [6.883, 1.77, 14.192]]}, "structure_after_r2SCAN": {"cell_angstrom": [10.5, 10.5, 29.0], "elements": "O O O O Si O Si O O O O O Si O O Si Si Si O Si Si O O O Si O Si O O Si O O O Si O O O O O Si Si O O Si O O O O O Si Si O O O O O O Si Si O Si O O O Si Si O O Si O O Si O O Hf Hf O O O O O O O O O Hf Hf O Hf O Hf Hf Hf Hf O O Hf O Hf O O O O O O O O Hf Hf O Hf Hf Hf O O O Hf O O O O O O Hf O Hf O O O O O O Hf Hf O O O Hf O O O O Hf Hf O O B B O B B O O B Ga O Ga O O O B O O O", "tags": "10110000110111101011100100001110110111110001000101110100000011100101001011211212112221121211122221221211121222221122222121121111121221211112221211111111111111111111", "positions_angstrom": [[4.184, 8.908, 9.495], [8.443, 6.073, 8.034], [6.653, 6.644, 12.57], [4.9, 9.874, 11.805], [9.724, 2.888, 8.516], [2.887, 0.908, 8.22], [4.263, 3.494, 7.188], [10.034, 6.24, 6.024], [0.698, 9.27, 10.358], [0.095, 2.831, 11.723], [4.219, 4.968, 6.521], [10.264, 6.528, 10.28], [3.448, 1.841, 9.454], [4.704, 6.757, 10.94], [1.178, 6.341, 12.483], [7.697, 0.242, 6.045], [1.657, 3.283, 11.567], [8.454, 5.959, 6.401], [9.695, 0.335, 11.784], [1.24, 6.141, 10.873], [5.034, 6.629, 12.539], [3.634, 6.554, 8.383], [2.22, 6.694, 6.218], [1.662, 10.213, 12.541], [1.938, 1.7, 7.134], [7.77, 4.581, 5.811], [6.352, 8.117, 6.305], [4.83, 7.526, 6.161], [8.034, 5.4, 10.685], [5.106, 10.015, 10.248], [7.328, 4.214, 13.033], [3.028, 2.708, 6.432], [8.901, 8.78, 9.184], [9.12, 5.654, 9.488], [8.655, 2.882, 7.328], [9.192, 1.924, 9.711], [4.599, 7.952, 13.42], [8.097, 5.595, 16.37], [2.454, 2.146, 10.692], [9.383, 1.844, 11.321], [7.491, 9.409, 8.688], [9.236, 10.458, 5.602], [0.541, 7.594, 8.119], [0.304, 9.688, 11.871], [6.641, 9.567, 5.573], [3.904, 3.24, 8.78], [10.012, 4.357, 9.15], [6.678, 9.816, 9.994], [6.643, 8.289, 7.888], [3.752, 7.364, 9.779], [7.817, 5.571, 12.308], [4.19, 10.526, 14.157], [7.672, 0.173, 7.679], [10.184, 8.49, 12.784], [0.144, 10.117, 7.886], [0.609, 8.67, 5.718], [5.844, 3.1, 7.017], [0.024, 8.908, 8.967], [0.727, 7.261, 6.519], [7.322, 1.73, 5.493], [10.449, 6.98, 13.304], [2.189, 3.522, 13.047], [2.266, 7.249, 10.364], [1.306, 0.767, 5.962], [0.179, 10.134, 6.256], [5.145, 9.476, 13.308], [0.671, 2.4, 7.934], [9.134, 6.084, 13.112], [3.73, 6.478, 6.785], [7.495, 7.1, 5.759], [4.755, 1.036, 9.907], [7.357, 3.101, 6.4], [7.783, 8.299, 18.586], [2.08, 9.696, 19.159], [7.187, 7.991, 22.854], [0.659, 4.542, 19.088], [0.551, 6.944, 14.821], [8.335, 2.742, 23.281], [4.593, 6.309, 19.57], [8.661, 4.493, 21.468], [7.168, 6.024, 19.183], [10.069, 8.053, 17.568], [3.084, 6.238, 23.279], [0.687, 4.489, 21.276], [0.648, 9.741, 23.234], [3.739, 2.834, 17.299], [0.849, 0.849, 19.186], [8.336, 9.74, 23.282], [5.98, 4.416, 19.18], [5.935, 4.494, 21.269], [2.671, 9.777, 17.116], [6.228, 0.748, 15.305], [0.919, 7.996, 19.131], [7.187, 4.491, 22.855], [3.09, 9.745, 23.278], [5.894, 9.743, 23.223], [4.526, 9.744, 21.748], [0.022, 2.683, 19.555], [9.778, 9.742, 21.759], [3.089, 2.742, 23.278], [5.158, 9.742, 19.517], [3.406, 4.491, 21.461], [8.52, 3.281, 16.011], [2.399, 7.869, 17.64], [5.41, 1.582, 17.145], [3.411, 7.992, 21.468], [4.819, 4.614, 17.539], [4.526, 2.743, 21.748], [7.19, 0.99, 22.855], [0.645, 2.743, 23.236], [9.778, 2.742, 21.76], [1.94, 4.49, 22.858], [6.082, 1.222, 19.09], [1.918, 6.193, 19.312], [8.659, 7.995, 21.463], [5.89, 6.242, 23.226], [1.94, 7.991, 22.859], [5.937, 7.99, 21.267], [0.689, 7.994, 21.275], [10.069, 9.769, 19.588], [3.41, 0.994, 21.462], [2.274, 4.198, 17.944], [7.175, 2.941, 19.074], [1.944, 0.991, 22.86], [4.522, 9.714, 16.54], [5.955, 7.874, 19.223], [8.226, 0.917, 16.026], [2.466, 1.305, 17.934], [4.61, 2.754, 19.58], [0.642, 6.246, 23.227], [5.292, 7.623, 17.3], [8.332, 6.244, 23.278], [4.523, 6.241, 21.75], [3.318, 6.042, 17.795], [5.894, 2.744, 23.222], [6.8, 9.427, 16.555], [9.958, 6.254, 19.618], [8.711, 6.562, 18.015], [0.108, 10.822, 17.234], [8.662, 0.991, 21.469], [0.688, 0.99, 21.279], [5.937, 0.991, 21.269], [8.673, 9.82, 17.585], [9.774, 6.245, 21.754], [1.74, 4.635, 10.647], [3.501, 3.253, 15.477], [0.557, 0.913, 16.04], [1.86, 7.18, 15.216], [7.844, 10.964, 18.808], [8.839, 4.481, 16.558], [9.005, 2.037, 15.841], [9.854, 4.665, 17.525], [-0.176, 1.872, 15.455], [5.566, 8.853, 16.751], [2.441, 10.018, 14.083], [4.378, 5.362, 13.229], [3.162, 4.501, 14.212], [2.658, 6.108, 15.623], [1.747, 10.958, 15.567], [8.015, 2.182, 12.095], [7.327, 2.856, 13.061], [6.557, 9.806, 13.972], [2.288, 8.52, 15.231], [6.653, 2.186, 14.058]]}, "run_times": ["melt and quench of 2 cells with the learned potential PET-MAD, 64 runs (164 atoms): 2,203 to 5,410 s each on 4 vCPUs (AMD EPYC, Intel Xeon).", "r²SCAN relaxation, 128 runs (164 atoms): 99 to 746 s each on 16 vCPUs (AMD EPYC, Intel Xeon).", "HSE06 single point, 4 runs (164 atoms): 382 to 985 s each on 16 vCPUs (AMD EPYC, Intel Xeon)."]}